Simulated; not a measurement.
{"subject": "A step of wet etching: the Hf–O bond of Hf(OSiH₃)₂(OH)–OSiH₃, attacked in water by HCl, with 3 further water molecules", "context": "The cluster is a free molecule that stands for one site of a silicate of Hf, with no lattice to hold it. A metal starts with at most four neighbours here, fewer than it has in many solids, and so may react far more easily than its film. Its levels include its uptake of water, which is taken to be fast, so they aren't like for like with a nonmetal's. It can take up only the case's own few waters, which it shares with any second metal, so it may still have too few. The etchant is met in hydrochloric acid and the SC-2 clean. Clusters and etchants are crossed systematically, so this needn't be a workable etch, and one step's rate isn't a film's etch rate.", "cluster_smiles": "[OH][Hf:1]([O][SiH3])([O][SiH3])[O:2][SiH3]", "etchant_smiles": "[ClH:3]", "numbered_atoms": "1 is the centre, 2 leaves it, and 3 or an atom like it attacks. Protons on N, O, S and halogens are free to move, so the names are of the starting forms.", "total_charge": 0, "method": {"search": "A learned potential (OrbMol-v2), with a correction for the solvent that we fitted to DFT, searched at random for the complexes, intermediates and saddles, with protons passing directly or by way of the other molecules. It kept only paths on which the named etchant breaks the named bond, though a water may bind the centre too, and which leave the cluster's other bonds whole. So an attack by another of the molecules, on another bond or on a capping group may be faster. It also left out structures with a further bridge to a metal, which can be much lower. Most of that search ran on a quicker network that we taught to copy the potential, which then refined the lowest. A second search tried more of the waters on each metal, and other ways of sharing them and their protons, at the minima and saddles of the likelier paths, and a third did so again at those that then seemed to decide the barrier. DFT converged those that seemed clearly lower, and ωB97M-V chose among them. B3LYP-D4 binds each of a metal's ligands about 10 kJ/mol more weakly than ωB97M-V. That, and its liking for H₃O⁺, were then allowed for in choosing those forms, the paths and the side wells. All structures are closed shells, so no path by way of radicals, or of the solid's own electrons and holes, was searched.", "structures_and_vibrations": "B3LYP-D4 in PySCF, in a C-PCM continuum of water with SMD's radii (but at least 2 Å for metals), then converged the lowest candidates, followed each saddle downhill to both its ends by relaxations in short steps, and gave the vibrations, by differences of its forces. Its basis is def2-SVP on H to F, and def2-TZVP on heavier atoms without the main groups' f functions, with diffuse functions on N, chalcogens and halogens. Every structure, vibration and energy here is from DFT or beyond. ", "energies": "Final energies are single points by PySCF, in the def2-TZVPD basis with density fitting, in SMD's continuum of water at 25 °C, with SMD18's radii for Br and I and at least 2 Å for each metal. Elements past Kr have def2's scalar-relativistic core potentials, and there is no other relativity, no spin–orbit coupling and no counterpoise correction. The second continuum is C-PCM, with 1.2 times the van der Waals radii (1.32 Å for H, and at least 2.4 Å for metals) and no surface tensions. The values in a vacuum are on the same structures. There most ions with two or more negative charges don't bind their last electrons, which only the basis holds in. CCSD(T) is a composite estimate of its basis limit in a vacuum, with ωB97M-V's solvation energy added: Hartree–Fock in quadruple zeta, MP2's correlation extrapolated from triple and quadruple zeta (both by PySCF), and Psi4's DLPNO-CCSD(T) less its local MP2 in triple zeta, with its normal cut-offs, but for a tight one on pairs and looser ones on triples. The bases are jun-cc-pV(n+d)Z for H, B to F and Al to Cl, cc-pwCVnZ for the d block, and aug-cc-pwCVnZ less its highest diffuse shell for the heavier p block, with core potentials from Cu on. The d block's outer cores and the heavier p block's d shells are correlated, and other cores are frozen. On 14 small reactions of ours, the local approximation was 0.014 eV (0.6% of their mean size) from canonical CCSD(T) on average, and at most 0.04 eV (3%), and bound every complex a little too weakly.", "charges_and_bond_orders": "Charges, Wiberg's bond orders (both in intrinsic atomic orbitals) and frontier levels are ωB97M-V's in SMD. Atoms are numbered by their lines in that point's own structure, and angles are in degrees.", "free_energies": "A free energy adds to each method's energy the zero-point and thermal terms of a rigid rotor and harmonic oscillator, with Grimme's free-rotor entropy for soft modes, at 1 mol/L. Each state is the lowest arrangement that was found for it, with no symmetry number or entropy of conformers, so values are for one bond. Changes of conformer and of hydrogen bonds, the moves of protons away from an intermediate's centre or within the reactants' and products' complexes, and a metal's uptake of water are all taken to be fast.", "barriers_and_rates": "The barrier is the largest rise in free energy along the path, from the separate reactants, their complex, or any intermediate that is reached before that rise's top. B3LYP-D4, with estimated thermal terms, judges which minima off the path are so reached. But where such a minimum seemed deep enough to raise the barrier, and its way in lay within about 30 kJ/mol of that top, ωB97M-V at 25 °C settles it for all methods. Every method's barrier is along the path that is lowest by ωB97M-V, which needn't be its own lowest. Rates are Eyring's, with no tunnelling or recrossing. The continuum is that of pure water at 25 °C at every temperature, which is a rough stand-in for a hot or concentrated bath, and its own entropy is counted in the energy. Bringing molecules together costs a gas's entropy here, so a barrier from the separate reactants probably grows too fast with temperature, by roughly 15 kJ/mol in 100 K, and these rates give no reliable activation energy."}, "known_errors": "These calculations missed their check against measurements, in every method. On 31 measured rates of molecules in water, ωB97M-V's barriers are 13 kJ/mol (17%) off on average, which is over a hundredfold in rate. It orders 49 of 53 clearly different pairs of molecules' rates rightly, but its differences are about as far off as the measured ones are large. Against 19 etch rates of Si, Ge and their compounds, each taken as one site's barrier, it's 27 kJ/mol (30%) off, and orders only 16 of 21 clear pairs rightly, so it doesn't predict selectivities. Its 22 activation energies are 30 kJ/mol (51%) too low on average. No molecule tested an oxidation, fluoride's attack on Si, or any bond of Si or Ge but Si–O, and nothing tested HfO₂, ZrO₂, a low-k film or any III–V compound but AlN. For metals, ωB97M-V's barriers are 15 kJ/mol (29%) too low on average for eight exchanges on dissolved Al and Ga. Against nine etch rates of metals' oxides they are 44 (54%) too low, and order only 8 of 14 clear pairs rightly. In our own tests, three new searches in place of the one, with an earlier and less thorough way of following them up, moved 102 barriers by 4 kJ/mol (6%) on average, 13 of them by over 10, and by at most 26. Converging and vibrating the structures again in a triple-zeta basis on every atom moved 21 smaller cases' barriers by 1.2 kJ/mol (1.4%) on average, and by at most 4. The forces leave out the grid's response. Adding it, on a finer grid, moved 34 structures' free energies by 0.3 kJ/mol on average (0.4% of a typical barrier), and by at most 3.", "separate_reactants": {"about": "The zero of every level is the cluster alone at 1 mol/L, and the etchant together with its waters at 1 mol/L, each in the continuum. That leaves out the coming together of Cl⁻ and H₃O⁺ from a dilute bath, whose free energy is +22 kJ/mol by ωB97M-V at 1 mol/L, from three waters round each. Its metal has taken up no more water there, so the other levels include any that it then binds.", "cluster": {"centre": "Hf2", "centre's_charge": 1.88, "centre's_neighbours": [{"atoms": "Hf2–O7", "group": "O(Si), which leaves", "length_ang": 1.974, "bond_order": 0.85, "charge": -0.94, "hydrogen_bonds_accepted": 0}, {"atoms": "Hf2–O1", "group": "OH", "length_ang": 1.988, "bond_order": 0.88, "charge": -0.87, "hydrogen_bonds_accepted": 0, "angle_from_the_leaving_atom": 110}, {"atoms": "Hf2–O3", "group": "O(Si)", "length_ang": 1.974, "bond_order": 0.84, "charge": -0.94, "hydrogen_bonds_accepted": 0, "angle_from_the_leaving_atom": 108}, {"atoms": "Hf2–O5", "group": "O(Si)", "length_ang": 1.975, "bond_order": 0.85, "charge": -0.94, "hydrogen_bonds_accepted": 0, "angle_from_the_leaving_atom": 110}], "highest_filled_eV": -10.66, "lowest_empty_eV": 0.574}, "etchant_with_its_waters": {"molecules": "Cl⁻ + H₃O⁺ + 2 H₂O", "highest_filled_eV": -9.665}}, "mechanism": "binding first: the metal takes a new group, beside its waters or in place of one, and the bond breaks afterwards", "lowest_path_found": [{"point": "the reactants' complex", "molecules": "HfSi₃H₁₅O₆⁺ + Cl⁻ + H₂O", "free_energy_at_25_C_kJ_per_mol": {"ωB97M-V": -85.7, "PBE0-D3(BJ)": -69.9, "r²SCAN-D4": -76.4, "LC-ωPBE-D3(BJ)": -81.3, "ωB97M-V in C-PCM": -101.5}, "energy_without_thermal_terms_by_ωB97M-V_kJ_per_mol": -154.7, "centre": "Hf2", "centre's_charge": 1.73, "centre's_neighbours": [{"atoms": "Hf2–O7", "group": "O(Si), which leaves", "length_ang": 1.994, "bond_order": 0.82, "charge": -0.93, "hydrogen_bonds_accepted": 0}, {"atoms": "Hf2–O1", "group": "OH₂", "length_ang": 2.297, "bond_order": 0.33, "charge": -0.7, "hydrogen_bonds_accepted": 0, "angle_from_the_leaving_atom": 87}, {"atoms": "Hf2–O3", "group": "O(Si)", "length_ang": 1.986, "bond_order": 0.84, "charge": -0.92, "hydrogen_bonds_accepted": 0, "angle_from_the_leaving_atom": 99}, {"atoms": "Hf2–O5", "group": "O(Si)", "length_ang": 1.985, "bond_order": 0.85, "charge": -0.92, "hydrogen_bonds_accepted": 0, "angle_from_the_leaving_atom": 100}, {"atoms": "Hf2–O11", "group": "OH₂", "length_ang": 2.247, "bond_order": 0.37, "charge": -0.71, "hydrogen_bonds_accepted": 0, "angle_from_the_leaving_atom": 165}, {"atoms": "Hf2–O12", "group": "OH₂", "length_ang": 2.276, "bond_order": 0.35, "charge": -0.69, "hydrogen_bonds_accepted": 0, "angle_from_the_leaving_atom": 90}], "imaginary_modes_counted_as_real_per_cm": ["8i"]}, {"point": "saddle 1", "what": "Between the two ends of its descents, Hf2–Cl9 forms.", "unstable_mode_per_cm": "56i", "that_mode_mostly_changes": ["Hf2–Cl9"], "free_energy_at_25_C_kJ_per_mol": {"ωB97M-V": -43.6, "PBE0-D3(BJ)": -18.5, "r²SCAN-D4": -28.5, "LC-ωPBE-D3(BJ)": -35.1, "ωB97M-V in C-PCM": -66.5}, "energy_without_thermal_terms_by_ωB97M-V_kJ_per_mol": -125.6, "centre": "Hf2", "centre's_charge": 1.7, "centre's_neighbours": [{"atoms": "Hf2–O7", "group": "O(Si), which leaves", "length_ang": 2.011, "bond_order": 0.77, "charge": -0.95, "hydrogen_bonds_accepted": 0}, {"atoms": "Hf2–O1", "group": "OH₂", "length_ang": 2.24, "bond_order": 0.4, "charge": -0.68, "hydrogen_bonds_accepted": 0, "angle_from_the_leaving_atom": 104}, {"atoms": "Hf2–O3", "group": "O(Si)", "length_ang": 1.991, "bond_order": 0.84, "charge": -0.92, "hydrogen_bonds_accepted": 0, "angle_from_the_leaving_atom": 99}, {"atoms": "Hf2–O5", "group": "O(Si)", "length_ang": 2.011, "bond_order": 0.77, "charge": -0.95, "hydrogen_bonds_accepted": 0, "angle_from_the_leaving_atom": 154}, {"atoms": "Hf2–Cl9", "group": "Cl", "length_ang": 3.326, "bond_order": 0.14, "charge": -0.73, "hydrogen_bonds_accepted": 2, "angle_from_the_leaving_atom": 78}, {"atoms": "Hf2–O11", "group": "OH₂", "length_ang": 2.303, "bond_order": 0.33, "charge": -0.71, "hydrogen_bonds_accepted": 0, "angle_from_the_leaving_atom": 82}, {"atoms": "Hf2–O12", "group": "OH₂", "length_ang": 2.279, "bond_order": 0.35, "charge": -0.69, "hydrogen_bonds_accepted": 0, "angle_from_the_leaving_atom": 85}]}, {"point": "intermediate 1", "what": "an intermediate with the bond whole, and a new group other than water on the metal", "molecules": "HfSi₃H₁₃O₅Cl + 2 H₂O", "free_energy_at_25_C_kJ_per_mol": {"ωB97M-V": -85.0, "PBE0-D3(BJ)": -66.8, "r²SCAN-D4": -71.5, "LC-ωPBE-D3(BJ)": -82.0, "ωB97M-V in C-PCM": -111.0}, "energy_without_thermal_terms_by_ωB97M-V_kJ_per_mol": -154.1, "centre": "Hf2", "centre's_charge": 1.6, "centre's_neighbours": [{"atoms": "Hf2–O7", "group": "O(Si), which leaves", "length_ang": 1.996, "bond_order": 0.8, "charge": -0.93, "hydrogen_bonds_accepted": 0}, {"atoms": "Hf2–O1", "group": "OH₂", "length_ang": 2.277, "bond_order": 0.34, "charge": -0.7, "hydrogen_bonds_accepted": 0, "angle_from_the_leaving_atom": 85}, {"atoms": "Hf2–O3", "group": "O(Si)", "length_ang": 1.998, "bond_order": 0.81, "charge": -0.93, "hydrogen_bonds_accepted": 0, "angle_from_the_leaving_atom": 100}, {"atoms": "Hf2–O5", "group": "O(Si)", "length_ang": 2.002, "bond_order": 0.8, "charge": -0.94, "hydrogen_bonds_accepted": 0, "angle_from_the_leaving_atom": 99}, {"atoms": "Hf2–Cl9", "group": "Cl", "length_ang": 2.562, "bond_order": 0.61, "charge": -0.58, "hydrogen_bonds_accepted": 0, "angle_from_the_leaving_atom": 163}, {"atoms": "Hf2–O11", "group": "OH₂", "length_ang": 2.267, "bond_order": 0.36, "charge": -0.71, "hydrogen_bonds_accepted": 0, "angle_from_the_leaving_atom": 85}]}, {"point": "saddle 2", "what": "Between the two ends of its descents, H26 moves from O11 to O12 and H28 moves from O12 to O7.", "unstable_mode_per_cm": "572i", "that_mode_mostly_changes": ["O7–H28", "O12–H28"], "free_energy_at_25_C_kJ_per_mol": {"ωB97M-V": -42.6, "PBE0-D3(BJ)": -28.6, "r²SCAN-D4": -37.3, "LC-ωPBE-D3(BJ)": -42.2, "ωB97M-V in C-PCM": -64.8}, "energy_without_thermal_terms_by_ωB97M-V_kJ_per_mol": -111.2, "centre": "Hf2", "centre's_charge": 1.61, "centre's_neighbours": [{"atoms": "Hf2–O7", "group": "O(Si), which leaves", "length_ang": 2.198, "bond_order": 0.43, "charge": -0.92, "hydrogen_bonds_accepted": 1}, {"atoms": "Hf2–O1", "group": "OH₂", "length_ang": 2.296, "bond_order": 0.33, "charge": -0.7, "hydrogen_bonds_accepted": 0, "angle_from_the_leaving_atom": 84}, {"atoms": "Hf2–O3", "group": "O(Si)", "length_ang": 1.996, "bond_order": 0.82, "charge": -0.93, "hydrogen_bonds_accepted": 0, "angle_from_the_leaving_atom": 90}, {"atoms": "Hf2–O5", "group": "O(Si)", "length_ang": 2.007, "bond_order": 0.81, "charge": -0.93, "hydrogen_bonds_accepted": 0, "angle_from_the_leaving_atom": 171}, {"atoms": "Hf2–Cl9", "group": "Cl", "length_ang": 2.562, "bond_order": 0.6, "charge": -0.56, "hydrogen_bonds_accepted": 0, "angle_from_the_leaving_atom": 85}, {"atoms": "Hf2–O11", "group": "OH", "length_ang": 2.06, "bond_order": 0.69, "charge": -0.85, "hydrogen_bonds_accepted": 1, "angle_from_the_leaving_atom": 87}], "other_changing_bonds": [{"atoms": "O7–H28", "length_ang": 1.251, "bond_order": 0.37}, {"atoms": "O12–H28", "length_ang": 1.175, "bond_order": 0.45}]}, {"point": "intermediate 2", "what": "an intermediate with the bond whole, and a new group other than water on the metal", "molecules": "HfSi₃H₁₃O₅Cl + 2 H₂O", "free_energy_at_25_C_kJ_per_mol": {"ωB97M-V": -48.8, "PBE0-D3(BJ)": -31.1, "r²SCAN-D4": -36.4, "LC-ωPBE-D3(BJ)": -46.1, "ωB97M-V in C-PCM": -72.6}, "energy_without_thermal_terms_by_ωB97M-V_kJ_per_mol": -125.6, "centre": "Hf2", "centre's_charge": 1.62, "centre's_neighbours": [{"atoms": "Hf2–O7", "group": "OH(Si), which leaves", "length_ang": 2.297, "bond_order": 0.32, "charge": -0.84, "hydrogen_bonds_accepted": 0}, {"atoms": "Hf2–O1", "group": "OH", "length_ang": 2.044, "bond_order": 0.72, "charge": -0.84, "hydrogen_bonds_accepted": 1, "angle_from_the_leaving_atom": 87}, {"atoms": "Hf2–O3", "group": "O(Si)", "length_ang": 1.994, "bond_order": 0.82, "charge": -0.93, "hydrogen_bonds_accepted": 0, "angle_from_the_leaving_atom": 86}, {"atoms": "Hf2–O5", "group": "O(Si)", "length_ang": 1.989, "bond_order": 0.85, "charge": -0.92, "hydrogen_bonds_accepted": 0, "angle_from_the_leaving_atom": 170}, {"atoms": "Hf2–Cl9", "group": "Cl", "length_ang": 2.559, "bond_order": 0.6, "charge": -0.55, "hydrogen_bonds_accepted": 0, "angle_from_the_leaving_atom": 81}, {"atoms": "Hf2–O11", "group": "OH₂", "length_ang": 2.267, "bond_order": 0.36, "charge": -0.71, "hydrogen_bonds_accepted": 0, "angle_from_the_leaving_atom": 82}]}, {"point": "saddle 3", "what": "Between the two ends of its descents, Hf2–O7 breaks.", "unstable_mode_per_cm": "101i", "that_mode_mostly_changes": ["Hf2–O7"], "free_energy_at_25_C_kJ_per_mol": {"ωB97M-V": -23.3, "PBE0-D3(BJ)": 4.5, "r²SCAN-D4": -5.1, "LC-ωPBE-D3(BJ)": -15.5, "ωB97M-V in C-PCM": -50.8}, "energy_without_thermal_terms_by_ωB97M-V_kJ_per_mol": -101.6, "centre": "Hf2", "centre's_charge": 1.62, "centre's_neighbours": [{"atoms": "Hf2–O7", "group": "OH(Si), which leaves", "length_ang": 2.757, "bond_order": 0.12, "charge": -0.87, "hydrogen_bonds_accepted": 0}, {"atoms": "Hf2–O1", "group": "OH₂", "length_ang": 2.32, "bond_order": 0.33, "charge": -0.7, "hydrogen_bonds_accepted": 0, "angle_from_the_leaving_atom": 125}, {"atoms": "Hf2–O3", "group": "O(Si)", "length_ang": 2.001, "bond_order": 0.79, "charge": -0.93, "hydrogen_bonds_accepted": 0, "angle_from_the_leaving_atom": 73}, {"atoms": "Hf2–O5", "group": "O(Si)", "length_ang": 2.005, "bond_order": 0.76, "charge": -0.95, "hydrogen_bonds_accepted": 0, "angle_from_the_leaving_atom": 72}, {"atoms": "Hf2–Cl9", "group": "Cl", "length_ang": 2.605, "bond_order": 0.57, "charge": -0.59, "hydrogen_bonds_accepted": 0, "angle_from_the_leaving_atom": 135}, {"atoms": "Hf2–O11", "group": "OH", "length_ang": 2.026, "bond_order": 0.79, "charge": -0.86, "hydrogen_bonds_accepted": 0, "angle_from_the_leaving_atom": 63}, {"atoms": "Hf2–O12", "group": "OH₂", "length_ang": 2.313, "bond_order": 0.33, "charge": -0.7, "hydrogen_bonds_accepted": 0, "angle_from_the_leaving_atom": 137}]}, {"point": "the products' complex", "molecules": "HfSi₂H₁₁O₅Cl + SiH₄O + H₂O", "free_energy_at_25_C_kJ_per_mol": {"ωB97M-V": -55.4, "PBE0-D3(BJ)": -39.3, "r²SCAN-D4": -44.5, "LC-ωPBE-D3(BJ)": -54.3, "ωB97M-V in C-PCM": -79.2}, "energy_without_thermal_terms_by_ωB97M-V_kJ_per_mol": -123.8, "centre": "Hf2", "centre's_charge": 1.62, "centre's_neighbours": [{"atoms": "Hf2–O7", "group": "OH(Si), which leaves", "length_ang": 3.925, "bond_order": 0, "charge": -0.91, "hydrogen_bonds_accepted": 1}, {"atoms": "Hf2–O1", "group": "OH", "length_ang": 2.028, "bond_order": 0.76, "charge": -0.81, "hydrogen_bonds_accepted": 1}, {"atoms": "Hf2–O3", "group": "O(Si)", "length_ang": 1.992, "bond_order": 0.8, "charge": -0.93, "hydrogen_bonds_accepted": 0}, {"atoms": "Hf2–O5", "group": "O(Si)", "length_ang": 1.991, "bond_order": 0.83, "charge": -0.93, "hydrogen_bonds_accepted": 0}, {"atoms": "Hf2–Cl9", "group": "Cl", "length_ang": 2.544, "bond_order": 0.64, "charge": -0.57, "hydrogen_bonds_accepted": 0}, {"atoms": "Hf2–O11", "group": "OH₂", "length_ang": 2.264, "bond_order": 0.36, "charge": -0.71, "hydrogen_bonds_accepted": 0}, {"atoms": "Hf2–O12", "group": "OH₂", "length_ang": 2.322, "bond_order": 0.31, "charge": -0.69, "hydrogen_bonds_accepted": 0}]}], "barrier": {"at_25_C_kJ_per_mol": {"ωB97M-V": 62.4, "PBE0-D3(BJ)": 74.5, "r²SCAN-D4": 71.3, "LC-ωPBE-D3(BJ)": 66.4, "ωB97M-V in C-PCM": 60.2}, "range_over_the_methods_kJ_per_mol": 14.3, "that_range_as_percent_of_ωB97M-V's_barrier": 23, "by_ωB97M-V_it_runs": "from the reactants' complex to saddle 3", "its_parts_by_ωB97M-V_kJ_per_mol": {"energy_in_a_vacuum": 51.6, "the_continuum": 1.4, "zero_point_energy": 1.0, "thermal_enthalpy": -2.4, "minus_T_times_entropy": 10.7}, "the_same_rise_by_the_structures'_B3LYP-D4_kJ_per_mol": 81.1}, "rates": [{"celsius": 25, "barrier_by_ωB97M-V_kJ_per_mol": 62.4, "log10_of_the_rate_per_second_with_1_mol_per_L_of_etchant_with_its_parts_together": {"ωB97M-V": 1.9, "PBE0-D3(BJ)": -0.3, "r²SCAN-D4": 0.3, "LC-ωPBE-D3(BJ)": 1.2, "ωB97M-V in C-PCM": 2.2}}, {"celsius": 80, "barrier_by_ωB97M-V_kJ_per_mol": 63.8, "log10_of_the_rate_per_second_with_1_mol_per_L_of_etchant_with_its_parts_together": {"ωB97M-V": 3.4, "PBE0-D3(BJ)": 1.6, "r²SCAN-D4": 2.1, "LC-ωPBE-D3(BJ)": 2.8, "ωB97M-V in C-PCM": 3.7}}], "net_reaction": {"about": "That bond's reaction with the neutral reagent, between separate molecules in the continuum with no explicit water, each at 1 mol/L but for water, which is pure. Against eight measured equilibria, ωB97M-V's net reactions are 28 kJ/mol (109%) too favourable for the four in which HF replaces a borate's OH, and 6 (47%) off on average for the rest.", "smiles": "Cl + [OH][Hf]([O][SiH3])([O][SiH3])[O][SiH3] >> O[SiH3] + [OH][Hf]([Cl])([O][SiH3])[O][SiH3]", "free_energy_at_25_C_kJ_per_mol": {"ωB97M-V": -19.6, "PBE0-D3(BJ)": -23.3, "r²SCAN-D4": -21.2, "LC-ωPBE-D3(BJ)": -16.8, "CCSD(T)": -17.1, "ωB97M-V in C-PCM": -17.0}, "energy_without_thermal_terms_by_ωB97M-V_kJ_per_mol": -23.9}, "other_saddles_or_held_points": {"about": "These are the structures' own B3LYP-D4 energies, with no thermal terms, above the reactants' complex. None is on the paths above.", "list": [{"between": ["the reactants' complex", "the products' complex"], "is_a_saddle": true, "energy_kJ_per_mol": 87.6, "changing_bonds_ang": ["Hf–O 2.46", "Hf–Cl 3.08"]}]}, "starts_in_the_search": 10192, "series": ["M(OSiH₃)₂(OH)–OSiH₃, in which what changes is the element M", "Hf(OSiH₃)₂(OH)–OSiH₃ with each etchant"], "structures_ang": {"the separate cluster": ["O -0.761 1.663 2.297", "Hf -0.281 0.534 0.733", "O -0.406 1.582 -0.936", "Si -0.397 2.247 -2.426", "O -1.557 -0.973 0.693", "Si -2.370 -2.359 0.408", "O 1.567 -0.136 0.908", "Si 3.041 -0.835 0.879", "H -0.296 2.467 2.571", "H 0.920 2.038 -3.082", "H -1.450 1.631 -3.275", "H -0.655 3.708 -2.338", "H -1.476 -3.373 -0.212", "H -2.900 -2.913 1.681", "H -3.511 -2.110 -0.511", "H 3.834 -0.413 2.063", "H 3.779 -0.439 -0.350", "H 2.916 -2.316 0.897"], "the reactants' complex": ["O 1.853 -0.156 -0.800", "Hf -0.203 0.437 0.037", "O -2.002 0.516 0.876", "Si -3.437 0.158 1.553", "O -0.488 1.599 -1.546", "Si -0.457 2.263 -3.032", "O 0.758 1.715 1.228", "Si 1.891 2.348 2.209", "Cl 2.908 -2.657 0.662", "O 0.468 -3.627 -1.071", "O -0.784 -1.326 -1.228", "O 0.280 -1.269 1.465", "H -0.416 -1.932 1.606", "H -3.499 -1.280 1.932", "H -3.654 0.972 2.778", "H -4.549 0.438 0.605", "H -1.531 3.282 -3.167", "H -0.662 1.224 -4.077", "H 0.851 2.926 -3.285", "H 1.842 3.834 2.167", "H 3.254 1.916 1.794", "H 1.675 1.916 3.616", "H 2.517 0.553 -0.815", "H 2.300 -0.947 -0.397", "H -0.038 -4.293 -0.580", "H -0.945 -1.160 -2.171", "H -0.322 -2.221 -1.161", "H 1.124 -1.776 1.320", "H 1.267 -3.452 -0.520"], "saddle 1": ["O -1.457 1.378 -0.832", "Hf -0.095 -0.281 -0.192", "O -1.460 -1.340 -1.182", "Si -2.088 -2.116 -2.468", "O -0.783 -0.311 1.698", "Si -0.653 -0.133 3.309", "O 1.352 -0.272 -1.589", "Si 2.897 -0.308 -2.098", "Cl 2.663 -0.430 1.662", "O -1.201 3.274 1.052", "O 0.925 1.695 0.407", "O 0.742 -2.322 0.382", "H 1.559 -2.101 0.895", "H -3.090 -1.261 -3.161", "H -1.025 -2.472 -3.447", "H -2.764 -3.368 -2.036", "H 0.116 1.087 3.670", "H -2.012 -0.001 3.905", "H 0.003 -1.308 3.941", "H 3.673 0.854 -1.590", "H 2.933 -0.260 -3.587", "H 3.583 -1.556 -1.669", "H -2.349 1.118 -1.114", "H -1.547 2.151 -0.213", "H -1.235 4.225 0.860", "H -1.701 3.155 1.876", "H 1.643 1.429 1.023", "H 1.025 -2.878 -0.363", "H 0.349 2.355 0.858"], "intermediate 1": ["O -1.536 -0.027 1.231", "Hf 0.393 0.645 0.227", "O 1.931 1.447 -0.766", "Si 3.188 2.467 -0.929", "O 1.343 0.399 1.972", "Si 1.710 0.908 3.474", "O 0.488 -1.228 -0.458", "Si 0.507 -2.558 -1.391", "Cl -0.479 2.939 0.961", "O -2.915 -2.090 0.198", "O -0.938 1.037 -1.566", "O -2.750 -0.745 -2.213", "H -2.863 -1.313 -1.416", "H 4.027 2.071 -2.093", "H 2.719 3.862 -1.150", "H 4.047 2.454 0.286", "H 2.606 -0.074 4.142", "H 2.407 2.222 3.444", "H 0.485 1.053 4.306", "H -0.524 -3.532 -0.938", "H 0.231 -2.225 -2.814", "H 1.833 -3.228 -1.320", "H -2.054 -0.803 0.884", "H -2.174 0.612 1.584", "H -3.793 -2.262 0.576", "H -1.343 1.909 -1.692", "H -1.625 0.351 -1.839", "H -2.469 -1.345 -2.921", "H -2.452 -2.944 0.222"], "saddle 2": ["O 1.492 -0.396 -1.389", "Hf -0.224 0.689 -0.318", "O -1.808 1.390 0.673", "Si -3.006 1.350 1.774", "O -0.019 2.196 -1.627", "Si -0.315 2.869 -3.079", "O -0.325 -1.160 0.867", "Si -1.419 -2.390 0.999", "Cl -1.630 -0.597 -2.031", "O 3.223 -1.965 0.027", "O 1.258 1.295 0.978", "O 1.757 -0.998 2.070", "H 2.411 -1.429 1.459", "H -4.273 0.871 1.160", "H -2.666 0.442 2.904", "H -3.245 2.710 2.327", "H 0.372 4.185 -3.184", "H -1.771 3.093 -3.284", "H 0.180 2.005 -4.185", "H -2.803 -1.863 0.946", "H -1.205 -3.057 2.310", "H -1.238 -3.397 -0.075", "H 2.129 -0.975 -0.896", "H 1.301 -0.848 -2.226", "H 4.165 -1.741 -0.058", "H 1.788 -0.020 1.810", "H 1.980 1.857 0.660", "H 0.724 -1.200 1.547", "H 3.167 -2.917 -0.156"], "intermediate 2": ["O 1.372 1.468 0.277", "Hf 0.421 -0.022 -0.749", "O 1.629 -1.512 -0.205", "Si 2.118 -2.749 0.734", "O 1.124 0.351 -2.572", "Si 1.112 0.141 -4.189", "O -0.735 -0.468 1.185", "Si -1.817 -1.658 1.676", "Cl -1.347 -1.598 -1.716", "O -1.988 2.793 1.180", "O -1.229 1.512 -0.998", "O 0.058 1.569 2.578", "H 0.540 1.519 3.417", "H 1.571 -4.038 0.235", "H 3.602 -2.841 0.734", "H 1.663 -2.564 2.139", "H -0.194 0.553 -4.769", "H 2.180 0.963 -4.816", "H 1.351 -1.284 -4.543", "H -1.283 -2.978 1.289", "H -3.146 -1.425 1.075", "H -1.903 -1.547 3.151", "H -0.497 0.236 1.871", "H 1.443 2.353 -0.112", "H -1.900 3.757 1.120", "H -1.532 2.031 -0.189", "H -2.028 1.267 -1.489", "H 0.731 1.661 1.845", "H -1.316 2.511 1.841"], "saddle 3": ["O -0.571 -2.556 -0.920", "Hf 0.256 -0.697 0.195", "O 0.587 0.693 1.594", "Si 0.795 1.106 3.154", "O -0.741 0.224 -1.282", "Si -0.778 1.200 -2.580", "O 1.929 1.195 -0.912", "Si 2.419 2.574 -0.125", "Cl 0.464 -2.489 2.074", "O -3.252 -2.046 -0.922", "O 2.052 -1.340 -0.488", "O -1.893 -0.750 1.050", "H -2.538 -1.159 0.421", "H -0.333 0.624 3.996", "H 0.862 2.586 3.282", "H 2.057 0.540 3.703", "H -2.125 1.136 -3.213", "H -0.524 2.619 -2.215", "H 0.219 0.798 -3.609", "H 1.203 3.370 0.136", "H 3.132 2.266 1.138", "H 3.335 3.346 -1.003", "H -0.384 -3.417 -0.512", "H -1.553 -2.516 -1.041", "H -3.914 -2.729 -0.727", "H -1.987 -1.235 1.886", "H 2.379 -2.247 -0.433", "H 2.528 0.426 -0.993", "H -3.623 -1.524 -1.653"], "the products' complex": ["O -1.449 -0.071 -1.280", "Hf -0.549 1.172 0.046", "O 0.976 -0.008 0.550", "Si 2.023 -0.963 1.349", "O 0.346 2.354 -1.282", "Si 0.727 3.747 -2.036", "O -0.986 -2.613 -0.900", "Si 0.317 -3.307 -1.646", "Cl -2.505 2.773 0.327", "O -1.525 -2.480 1.759", "O -1.628 0.134 1.744", "O 0.280 2.527 1.740", "H -1.674 0.183 -2.186", "H 3.363 -0.914 0.706", "H 1.562 -2.376 1.352", "H 2.168 -0.521 2.763", "H -0.443 4.286 -2.781", "H 1.169 4.775 -1.056", "H 1.832 3.521 -3.006", "H 0.637 -4.542 -0.894", "H 1.487 -2.394 -1.645", "H -0.003 -3.658 -3.054", "H -1.187 -1.643 -1.097", "H -1.285 -2.642 0.812", "H -0.782 -2.831 2.274", "H -2.537 0.391 1.962", "H -1.581 -0.875 1.802", "H 0.004 3.457 1.799", "H 1.242 2.519 1.875"]}, "run_times": ["search by a learned potential (OrbMol-v2) plus a model of solvation (29 atoms): 788 s on 32 vCPUs (AMD EPYC).", "convergence of saddles, with the descents to their ends, by B3LYP-D4 in C-PCM water, in PySCF, 6 runs (29 atoms): 764 to 1,688 s each on 16 vCPUs (AMD EPYC, Intel Xeon).", "relaxation of the lowest candidates by B3LYP-D4 in C-PCM water, in PySCF, 5 runs (29 atoms): 650 to 819 s each on 16 vCPUs (AMD EPYC, Intel Xeon).", "search by a learned potential (OrbMol-v2) plus a model of solvation, 7 runs (11 to 29 atoms): 94 to 1,659 s each on 16 vCPUs (AMD EPYC, Intel Xeon).", "vibrations by B3LYP-D4 in C-PCM water, in PySCF, 9 runs (29 atoms): 790 to 1,277 s each on 32 vCPUs (AMD EPYC, Intel Xeon).", "def2-TZVPD single points in PySCF, in four functionals in SMD water, and in ωB97M-V also in C-PCM and a vacuum, 12 runs (29 atoms): 665 to 1,130 s each on 8 vCPUs (AMD EPYC, Intel Xeon).", "relaxation of the lowest candidates by B3LYP-D4 in C-PCM water, in PySCF, 2 runs (14 to 18 atoms): 235 to 351 s each on 8 vCPUs (AMD EPYC).", "vibrations by B3LYP-D4 in C-PCM water, in PySCF, 2 runs (14 to 18 atoms): 211 to 305 s each on 16 vCPUs (AMD EPYC).", "relaxation of the lowest candidates by B3LYP-D4 in C-PCM water, in PySCF, 3 runs (2 to 11 atoms): 16 to 324 s each on 4 vCPUs (AMD EPYC).", "vibrations by B3LYP-D4 in C-PCM water, in PySCF, 3 runs (2 to 11 atoms): 7 to 170 s each on 4 vCPUs (AMD EPYC).", "search by a learned potential (OrbMol-v2) plus a model of solvation, 2 runs (2 to 6 atoms): 9 to 18 s each on 4 vCPUs (AMD EPYC).", "def2-TZVPD single points in PySCF, in four functionals in SMD water, and in ωB97M-V also in C-PCM and a vacuum, 5 runs (2 to 18 atoms): 9 to 755 s each on 4 vCPUs (AMD EPYC)."]}